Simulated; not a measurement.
{"property": "core-level binding energies and their shifts (XPS)", "surface": "α-cristobalite SiO₂(101) with 2.4 OSiMe₃ and 2.4 OH per nm²", "species": "What this step leaves on the surface.", "step": "First ligand exchange, on α-cristobalite SiO₂(101) with 2.4 OSiMe₃ and 2.4 OH per nm²: SiMe₃(NMe₂) binds at O–H and loses NMe₂ as HNMe₂", "equation": "O–H* + SiMe₃(NMe₂) → O–SiMe₃* + HNMe₂", "notation": "A star marks what is bound to the surface. Me is methyl and NMe₂ is dimethylamido.", "molecules": ["SiMe₃(NMe₂), (dimethylamino)trimethylsilane (DMATMS)", "HNMe₂, dimethylamine"], "structure_from": "r²SCAN+rVV10 in our DFT code relaxed it, after a search with a learned potential. In that functional the step's energy is -0.80 eV, where a negative one is downhill. That doesn't show that the step occurs, and the product may have lower forms.", "series": ["Core levels after a step on several surfaces: SiMe₃(NMe₂) binds at X–H and loses NMe₂ as HNMe₂, changing the surface"], "slab": "The slab was cut from the bulk crystal, with two sheets of tetrahedra. Its lowest layers are held at the bulk's places, and their cut bonds are capped with H. Its top was annealed with the learned potential PET-MAD-S 1.6, and r²SCAN+rVV10 then chose among several forms. SiMe₃ took the place of H in half of the silanols. Here its cell has 64 O, 37 Si, 15 C and 56 H in all, on 1.63 nm², which makes 0.61 of the added species per nm². The groups are crowded, and this is one of several ways to place them.", "definition": "A binding energy is the energy that takes one electron out of that atom's core shell, with the other electrons relaxed and the nuclei held, as in the main line of an X-ray photoelectron spectrum (XPS). It counts from the clean face's vacuum level, with the substrate's own lines held where they are on the clean face, as spectra are aligned in practice. A measured spectrum counts from the sample's Fermi level, and so lies several eV lower, so it's the distances between the lines here, the substrate's included, that compare with one. A shift is this line less the other, so that a positive one is a higher binding energy. Its initial-state part is the change in the depth of the shell's Kohn–Sham level without a hole, and its final-state part is the rest, which is negative where the hole is better screened. Satellites, multiplets and vibrations are left out.", "method": "Plane-wave PAW DFT in VASP 6.6.1, in r²SCAN, HSE06 and PBEsol, all on that one structure, with a cutoff of 450 eV, real-space projectors, Gaussian smearing of 0.05 eV, the Γ point, and the Coulomb kernel cut off across the vacuum. The PAW files are O, Si_GW, C and H. Each energy is the difference of two self-consistent total energies, with and without the hole (ΔSCF). The hole is spherical and has no spin, and the rest of the core is frozen. The runs have no spin. The electron leaves the slab. Our own classical correction turns the thin slab, with a hole in every cell, into a thick solid with one hole. It treats the hole as a charge in a layered dielectric (after Komsa and Pasquarello, Phys. Rev. Lett. 110, 095505, 2013), whose permittivity is the slab's own answer to a field in r²SCAN. With a hole the bands' fillings are held, with few or no empty bands, so VASP's warnings of too few bands and of their order are expected. The energy is minimised until a step gains under 3 meV, or for at most 16 steps (twice, if those still gain over 30), in PBEsol from the ground state's orbitals, and then in each other functional from the last one's. That aims at the state which grows out of the ground state, though where the hole pulls an empty level down, electrons can drift into it. Charges are Bader's, from critic2, and count the hole's own. They're only a rough guide to a shift, since a hole makes its atom's basin swell, and the border between two atoms of one element moves easily. So a species' gain of Bader electrons overstates what the hole draws from the slab, most of all where its atom is bonded to the surface. A bond here is a distance within about 0.4 Å of the sum of two covalent radii. For H that is 0.3 Å, so a line's fragment may be named without an H that bridges to the surface.", "scale": "The calculation gives only differences, so each functional is made to match one measured line of each element, which no shift depends on: Si 2p3/2 at 107.1 eV in SiH4 gas (our estimate from the 107.3 eV that Ozaki et al., 2016 give for Si 2p, which we take for the doublet's centre); C 1s at 290.84 eV in CH4 gas (as given by Wang and Chong, 2025); O 1s at 539.9 eV in H2O gas (as given by Ozaki et al., 2016).", "known_errors": "Our lab check was on OH, water and small molecules on oxides, half of them on TiO₂. r²SCAN missed 14 measured shifts between two lines of one element in one sample by 0.30 eV on average, or 11% of their mean size (HSE06 by 0.31 eV and PBEsol by 0.29 eV), and by 1.1 at most, and had the right sign in 14 of the 14 of 0.2 eV or more. It missed 4 distances between lines of unlike elements by 0.34 eV on average, or 0.16% (HSE06 by 0.26 eV and PBEsol by 0.53 eV), and by 0.5 at most. That met our own marks. It had no case like this one, with such a species on this sort of substrate, so these values' errors may be larger. On the molecules by which we chose the PAW files, r²SCAN's shifts differed on average from those of all-electron PySCF, whose whole core relaxes, by 0.18 eV for Si (7%; 6 molecules; 0.11 eV in the final-state part alone), 0.05 eV for C (1%; 10 molecules; 0.03 eV in the final-state part alone) and 0.03 eV for O (2%; 8 molecules; 0.05 eV in the final-state part alone). In tests on a few insulators and semiconductors, a line moved by 0.03 eV on average and 0.16 at most with the holes twice as far apart, at the same coverage (21 holes, in PBEsol); by 0.03 eV on average and 0.10 at most with a thicker slab (9 holes, in PBEsol); by 0.01 eV on average and 0.08 at most with a finer k-mesh (15 holes, in PBEsol); by 0.03 eV on average and 0.13 at most with a cutoff of 600 eV and exact projectors (9 holes, in r²SCAN). Between our thin slabs of one compound, the distance of the substrate's own lines from each other varies by up to about 0.4 eV (0.7 in SrTiO₃). No shift of a surface species from a free molecule was checked against measurements, and such a one also has the error of the face's vacuum level. The lines are for this coverage, and include the field of the species in the other cells. In three PBEsol tests outside metals, a quarter of the coverage moved a line by 0.14 to 0.37 eV, or 14 to 27% of the species' change to the vacuum level. A line also depends on its structure: bonds 0.02 Å shorter moved one molecule's Hf 4f by 0.22 eV.", "substrate": {"about": "Its own lines are of a hole on one atom near the clean slab's middle, which is only 7 Å under its outermost atoms, moved by their initial-state shifts to the mean of that element's atoms there.", "binding_energy_eV": {"Si 2p3/2": {"r²SCAN": 107.84, "HSE06": 107.87, "PBEsol": 107.58}, "O 1s": {"r²SCAN": 537.27, "HSE06": 537.23, "PBEsol": 537.22}}, "electronic_permittivity_in_the_slab's_middle_in_r²SCAN": 2.2, "change_of_the_vacuum_level_from_the_clean_face's_in_r²SCAN_eV": -0.05}, "lines": [{"line": "Si 2p3/2", "atom": "Si1", "which_is": "Si in C3H9Si, bonded to 3 C, and to O of the surface", "atoms_like_it_with_itself": 1, "bond_lengths_ang": {"C": [1.86, 1.86, 1.87], "surface O": [1.66]}, "height_over_the_clean_face's_outermost_heavy_atom_ang": -1.8, "binding_energy_eV": {"r²SCAN": 105.68, "HSE06": 105.69, "PBEsol": 105.59}, "shifts": [{"from": "the substrate's own line", "eV": {"r²SCAN": -2.16, "HSE06": -2.18, "PBEsol": -1.99}, "initial-state_part_in_r²SCAN_eV": -1.8, "final-state_part_in_r²SCAN_eV": -0.36}, {"from": "free SiMe3(NMe2)'s Si bonded to N and 3 C", "eV": {"r²SCAN": -0.17, "HSE06": -0.19, "PBEsol": -0.27}, "initial-state_part_in_r²SCAN_eV": 0.48, "final-state_part_in_r²SCAN_eV": -0.65}], "in_r²SCAN": {"bader_charge_without_and_with_the_hole_e": [2.9, 2.18], "species'_gain_of_bader_electrons_with_the_hole": 0.23, "correction_for_the_hole's_images_already_included_eV": 2.14}}, {"line": "C 1s", "atom": "C2", "which_is": "C in C3H9Si, bonded to 3 H and Si", "atoms_like_it_with_itself": 3, "bond_lengths_ang": {"H": [1.09, 1.09, 1.09], "Si": [1.86]}, "height_over_the_clean_face's_outermost_heavy_atom_ang": -0.9, "binding_energy_eV": {"r²SCAN": 288.82, "HSE06": 288.84, "PBEsol": 288.82}, "shifts": [{"from": "free SiMe3(NMe2)'s C bonded to 3 H and Si", "eV": {"r²SCAN": -0.85, "HSE06": -0.86, "PBEsol": -0.91}, "initial-state_part_in_r²SCAN_eV": -0.08, "final-state_part_in_r²SCAN_eV": -0.77}], "in_r²SCAN": {"bader_charge_without_and_with_the_hole_e": [-0.79, -1.43], "species'_gain_of_bader_electrons_with_the_hole": 0.1, "range_of_the_like_atoms'_initial-state_shifts_from_this_one_eV": [-0.04, 0.17], "correction_for_the_hole's_images_already_included_eV": 2.19}}, {"line": "O 1s", "atom": "O3", "which_is": "surface O bonded to Si, and to Si of the species", "atoms_like_it_with_itself": 1, "bond_lengths_ang": {"Si": [1.6], "species Si": [1.66]}, "height_over_the_clean_face's_outermost_heavy_atom_ang": -3.3, "binding_energy_eV": {"r²SCAN": 536.67, "HSE06": 536.6, "PBEsol": 536.64}, "shifts": [{"from": "the substrate's own line", "eV": {"r²SCAN": -0.6, "HSE06": -0.63, "PBEsol": -0.59}, "initial-state_part_in_r²SCAN_eV": -0.42, "final-state_part_in_r²SCAN_eV": -0.18}], "in_r²SCAN": {"bader_charge_without_and_with_the_hole_e": [-1.63, -0.91], "correction_for_the_hole's_images_already_included_eV": 2.08}}], "agreement_of_the_functionals": {"shifts_whose_sign_they_agree_on": 4, "shifts_whose_sign_they_disagree_on": 0, "their_mean_span": "0.10 eV, or 10% of the shifts' mean size"}, "clean_face's_top_atoms'_binding_energies_in_r²SCAN_eV": ["C bonded to 3 H and Si, 0.0 Å deep: 289.00", "Si bonded to O and 3 C, 1.4 Å deep: 105.70", "O bonded to H and Si, 3.3 Å deep: 537.76", "Si bonded to 4 O, 4.9 Å deep: 107.86", "O bonded to 2 Si, 2.7 Å deep: 536.72", "C bonded to 3 H and Si, 0.8 Å deep: 288.84", "C bonded to 3 H and Si, 1.9 Å deep: 288.60", "Si bonded to 4 O, 4.3 Å deep: 107.73"], "structure": {"about": "In Å, with z along the outward normal. The atoms with lines are numbered, and the rest of the species and the slab's nearest atoms follow.", "cell_ang": [[12.857, 0.0, 0.0], [-2.052, 12.692, 0.0], [0.0, 0.0, 23.0]], "atoms": ["Si1 0.00 0.00 0.00", "C2 -0.81 1.36 0.98", "O3 0.36 0.66 -1.48", "C -1.17 -1.43 -0.20", "H -2.12 -1.15 -0.66", "H -0.72 -2.21 -0.82", "H -1.38 -1.87 0.77", "C 1.59 -0.69 0.71", "H 1.56 -0.79 1.79", "H 2.46 -0.08 0.45", "H 1.76 -1.69 0.29", "H -0.25 2.29 0.92", "H -0.94 1.09 2.03", "H -1.80 1.55 0.56", "Si 0.47 0.09 -2.98", "H 2.00 1.88 1.33", "H -3.18 -0.97 1.69", "H -0.15 -3.56 1.50", "O -3.35 -0.62 -2.59", "H 1.89 3.21 0.16", "H 0.32 4.33 2.20", "H -4.05 1.03 -0.48", "O 0.34 -3.76 -2.53", "H 3.63 -1.60 -1.46", "O 1.27 -1.32 -2.94", "H -3.47 -3.41 0.42", "O 1.28 1.12 -3.92", "O -1.00 -0.16 -3.64", "H 5.03 -0.80 0.34", "O 4.24 1.48 -0.83", "H 2.32 -4.31 0.58", "H 4.33 0.71 2.31", "C 2.48 2.80 0.98", "O -4.94 -1.79 -0.88", "O -1.28 -5.06 -0.90", "Si -1.01 -4.64 -2.41", "C -0.53 -4.52 1.83", "O -2.22 -3.74 -3.00"]}, "run_times": ["the ground state of a slab in VASP, in PBEsol and then r²SCAN and then HSE06, with its answer to a field (172 atoms): 1,612 s on 16 vCPUs (AMD EPYC).", "a core hole of a slab in VASP, in PBEsol and then r²SCAN and then HSE06, 3 runs (172 atoms): 928 to 1,005 s each on 16 vCPUs (AMD EPYC, Intel Xeon)."]}